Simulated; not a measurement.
{"formula": "SrMgCd2F8", "space_group": "P2/m", "property": "electric field gradients and quadrupole couplings", "method": {"name": "r²SCAN", "program": "dft", "known_error": "In our tests on 74 crystals, 83 quadrupole couplings of various elements lay typically 10% from the measured ones, and within 25% four times in five, though small ones can be far off."}, "notes": ["The gradients are for atoms at rest. Vzz is the tensor's principal value of largest size. A coupling is the size of eQVzz/h, for the isotope's tabulated quadrupole moment Q (Stone, IAEA, INDC(NDS)-0833, 2021). A site's number counts its element's sites in the structure's order.", "The remaining notes are on the crystal's structure and ground state.", "The gap of a halide in r²SCAN is typically 25 to 35% too narrow, by our tests."], "structure": {"cell": {"a": 4.989, "b": 6.985, "c": 5.09, "beta": 91.18}, "sites": [["Sr", "1a", 0, 0, 0], ["Mg", "1b", 0, 0.5, 0], ["Cd", "2l", 0.5, 0.2672, 0.5], ["F", "2m", 0.3629, 0, 0.7112], ["F", "2n", 0.3012, 0.5, 0.7345], ["F", "4o", 0.1695, 0.2877, 0.2077]], "relaxed_in": "r²SCAN", "starting_structure": "a calculated one from the Alexandria database"}, "values": {"sites": {"Sr": {"Vzz_1e21_V_per_m2": 10.2, "asymmetry": 0.33, "isotope": "87Sr", "quadrupole_coupling_size_MHz": 74.9, "highest_NQR_line_MHz": 12.4}, "Mg": {"Vzz_1e21_V_per_m2": 0.55, "asymmetry": 0.71, "Vzz_axis": "at 73° to its shortest bond (to F)", "isotope": "25Mg", "quadrupole_coupling_size_MHz": 2.63, "highest_NQR_line_MHz": 0.729}, "Cd": {"Vzz_1e21_V_per_m2": 5.66, "asymmetry": 0.39}, "F1": {"Vzz_1e21_V_per_m2": 4.88, "asymmetry": 0.33}, "F2": {"Vzz_1e21_V_per_m2": -7.12, "asymmetry": 0.4}, "F3": {"Vzz_1e21_V_per_m2": 5.54, "asymmetry": 0.56}}}, "ground_state": {"method": "r²SCAN", "program": "dft", "energy_above_hull_meV_per_atom": 77, "magnetic_order": "none"}, "run_times": {"this_property": ["r²SCAN single point with electric field gradients (12 atoms, 216 k-points): 27 s on 4 vCPUs (Intel Xeon)."]}}